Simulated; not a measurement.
{"material": "amorphous Al₀.₈Lu₀.₂O₁.₅ on 4H-SiC", "family": "amorphous insulators on GaN and silicon carbide", "design": {"channel": "4H-SiC", "host": "Al", "guest": "Lu", "share": 0.2, "nitrogen": 0}, "what": "one cell of amorphous Al₀.₈Lu₀.₂O₁.₅", "formula": "Al37Lu9O69", "method": "Quenched from the melt with the learned potential PET-MAD, which also gave the vibrations, and relaxed with its cell in r²SCAN (our DFT code). The gap with vibrations is from one snapshot, so its difference from the gap at rest is noisy. A gap is at Γ. It passes over one filled level for every 20 anions, and up to as many empty ones that are spread over fewer than ten atoms. Our DFT code is version 0.2.0, and VASP is version 6.6.1, in our patched build r10. PET-MAD gives forces in two ways, as the gradient of its energy and by a quicker direct prediction, which needn't agree with it. This cell was quenched with the gradient, and the glasses in the method's own check against measurements with the direct forces. The optical permittivity is from r²SCAN in VASP.", "check_against_measurements": {"summary": "Barriers for holes were compared with 18 photoemission values from three groups, mostly of simple oxides on GaN. A change of insulator within one group's values was 0.63 eV off, against 1.03 eV for predicting no change, but among the metal oxides alone it was hardly better than predicting no change. Barriers for electrons failed the same check (1.6 eV off, no better than no change), and oxynitrides, the interface's own dipole and the other properties are unchecked.", "properties": {"barrier for holes": {"bar": "missed, with an error in a change of 0.63 eV, where 0.5 was allowed and predicting no change gives 1.03", "least_change_taken_as_resolved": "0.65 eV"}}, "failed": {"barrier for electrons": "an error in a change of 1.63 eV, against a bar of 0.50 and 1.60 for predicting no change"}}, "known_limit": "Against 12 measured cases on GaN and SiC, ten of this method's conduction edges were within about 0.8 eV, as often high as low. MgO's was about 3 eV too low, and that of an oxide of Al and Ti 1.5 eV too high. So a change in the barrier for electrons between insulators was no better than predicting none.", "caveats": ["By our own rule, a cell is partly crystallised if its cations' strongest Bragg peak is over half a perfect crystal's. Glassy ones have 0.15 to 0.4 of it, and some lie between.", "The hybrid's gaps of these glasses can miss those of real films by about 2 eV either way. Silica's is 9.9 eV against a measured 8.9 (Afanas'ev and Stesmans, 2000), and MgO's barriers on GaN are 2.3 eV for holes and 0.1 for electrons, against a measured 1.2 and 2.8 (Supardan and colleagues, 2019)."], "quench_ps": 14.1, "partly_crystallised": false, "density_g_cm3": 4.373, "optical_permittivity_zz": 2.854, "gap_ev": {"r2scan": 4.174, "hse06": 5.272, "dielectric_dependent_pbe0": 6.99, "dielectric_dependent_pbe0_with_vibrations": 6.766}, "cations": {"Al": {"anions_around": 4.378, "median_bond_angstrom": 1.798}, "Lu": {"anions_around": 6.444, "median_bond_angstrom": 2.244}}, "largest_force_left_ev_angstrom": 0.033, "structure_from_learned_potential": {"lattice_angstrom": [[11.186, 0.0, 0.0], [0.0, 11.186, 0.0], [0.0, 0.0, 11.186]], "sites_fractional": [["Lu", 0.4996, 0.2993, 0.1868], ["Al", 0.4003, 0.812, 0.4139], ["Al", 0.1984, 0.9036, 0.2834], ["Al", 0.3297, 0.6046, 0.5711], ["Al", 0.3544, 0.5382, 0.8571], ["O", 0.1029, 0.8775, 0.1596], ["O", 0.1527, 0.5771, 0.5564], ["O", 0.2895, 0.7391, 0.4974], ["Al", 0.1538, 0.7355, 0.0259], ["Lu", 0.4068, 0.6824, 0.1518], ["O", 0.304, 0.1271, 0.8097], ["O", 0.5916, 0.0557, 0.9451], ["Al", 0.4344, 0.8098, 0.9296], ["O", 0.584, 0.1443, 0.442], ["O", 0.4108, 0.6501, 0.9515], ["O", 0.4631, 0.1022, 0.1655], ["O", 0.9911, 0.7216, 0.0623], ["O", 0.8912, 0.8999, 0.2831], ["O", 0.0624, 0.2706, 0.9085], ["Al", 0.7645, 0.2398, 0.825], ["O", 0.6031, 0.6306, 0.1335], ["Al", 0.1362, 0.6452, 0.7187], ["Al", 0.0841, 0.0226, 0.1039], ["Al", 0.3895, 0.0874, 0.301], ["O", 0.7317, 0.7373, 0.5711], ["O", 0.4388, 0.2963, 0.0047], ["Lu", 0.2548, 0.2543, 0.961], ["O", 0.131, 0.6663, 0.8829], ["O", 0.216, 0.31, 0.1559], ["Al", 0.6583, 0.7327, 0.0209], ["O", 0.2401, 0.4461, 0.9189], ["Al", 0.2524, 0.9756, 0.8771], ["Al", 0.7355, 0.4984, 0.8634], ["O", 0.099, 0.2448, 0.3953], ["O", 0.0187, 0.3262, 0.5955], ["O", 0.8394, 0.211, 0.9633], ["O", 0.5948, 0.4539, 0.316], ["Al", 0.0855, 0.9372, 0.6469], ["O", 0.8352, 0.1654, 0.4941], ["Al", 0.4552, 0.2318, 0.5098], ["O", 0.9618, 0.7162, 0.4558], ["Al", 0.8127, 0.0552, 0.6058], ["O", 0.9362, 0.9533, 0.5656], ["Al", 0.8901, 0.6043, 0.0546], ["Al", 0.6918, 0.5637, 0.2451], ["O", 0.1046, 0.9611, 0.8029], ["O", 0.3947, 0.2386, 0.353], ["O", 0.8481, 0.1253, 0.7454], ["O", 0.179, 0.0724, 0.9942], ["Al", 0.9482, 0.4304, 0.2551], ["Al", 0.9312, 0.8517, 0.1265], ["O", 0.2928, 0.6055, 0.7273], ["O", 0.4946, 0.6822, 0.3595], ["O", 0.234, 0.0606, 0.2631], ["O", 0.5121, 0.8478, 0.0741], ["O", 0.0213, 0.1247, 0.2003], ["Al", 0.9589, 0.2583, 0.4674], ["Lu", 0.6956, 0.2942, 0.413], ["O", 0.5559, 0.3532, 0.5515], ["O", 0.8406, 0.3845, 0.7989], ["O", 0.6122, 0.2369, 0.7868], ["O", 0.3784, 0.4929, 0.2246], ["O", 0.6582, 0.5447, 0.7385], ["O", 0.8435, 0.5404, 0.1926], ["O", 0.3456, 0.4896, 0.4613], ["Lu", 0.1838, 0.3878, 0.4951], ["O", 0.457, 0.4304, 0.7955], ["O", 0.3188, 0.8089, 0.2713], ["Al", 0.6284, 0.7501, 0.4437], ["Al", 0.9364, 0.4326, 0.6747], ["Al", 0.2907, 0.1303, 0.6496], ["O", 0.9339, 0.3247, 0.1419], ["O", 0.396, 0.9143, 0.8172], ["O", 0.0969, 0.4749, 0.2906], ["O", 0.8789, 0.3594, 0.3752], ["O", 0.6813, 0.2578, 0.2243], ["O", 0.2152, 0.6165, 0.1134], ["Al", 0.4582, 0.5227, 0.3611], ["Al", 0.9548, 0.8727, 0.4256], ["Al", 0.832, 0.6386, 0.5001], ["Al", 0.7354, 0.8937, 0.247], ["O", 0.7328, 0.6481, 0.3715], ["O", 0.1125, 0.8674, 0.4085], ["O", 0.044, 0.5157, 0.7515], ["Lu", 0.8233, 0.1597, 0.1497], ["O", 0.4404, 0.0919, 0.6023], ["O", 0.6658, 0.9993, 0.6267], ["O", 0.9757, 0.4887, 0.9881], ["O", 0.6585, 0.8905, 0.3788], ["O", 0.6954, 0.0161, 0.1654], ["O", 0.9432, 0.9843, 0.0335], ["O", 0.488, 0.5983, 0.6015], ["Al", 0.5592, 0.0067, 0.0847], ["Al", 0.2199, 0.4744, 0.1903], ["Al", 0.1471, 0.2018, 0.2554], ["Al", 0.1001, 0.5115, 0.8975], ["O", 0.3089, 0.273, 0.5829], ["O", 0.7734, 0.7982, 0.1197], ["O", 0.7726, 0.6249, 0.9527], ["O", 0.595, 0.7787, 0.8794], ["O", 0.6649, 0.3963, 0.955], ["O", 0.8512, 0.5089, 0.5745], ["O", 0.4246, 0.9703, 0.3963], ["Al", 0.5558, 0.9949, 0.4987], ["Al", 0.9436, 0.333, 0.9881], ["O", 0.1014, 0.7805, 0.6441], ["O", 0.2686, 0.8425, 0.9836], ["Al", 0.5389, 0.3314, 0.8927], ["Lu", 0.5341, 0.051, 0.7731], ["Al", 0.1262, 0.7239, 0.4939], ["Al", 0.5442, 0.4636, 0.6624], ["Lu", 0.5965, 0.7282, 0.6965], ["Lu", 0.99, 0.0938, 0.8749], ["O", 0.1786, 0.0443, 0.5921], ["O", 0.5157, 0.8293, 0.538]]}, "structure_after_r2scan": {"lattice_angstrom": [[11.05, -0.003, -0.067], [-0.003, 11.12, -0.084], [-0.067, -0.084, 11.363]], "sites_fractional": [["Lu", 0.4954, 0.3016, 0.1899], ["Al", 0.3998, 0.8124, 0.4146], ["Al", 0.1974, 0.903, 0.2858], ["Al", 0.3296, 0.6062, 0.5733], ["Al", 0.3532, 0.538, 0.8547], ["O", 0.1035, 0.876, 0.1617], ["O", 0.1532, 0.5767, 0.5567], ["O", 0.2907, 0.7397, 0.4982], ["Al", 0.1533, 0.7314, 0.0237], ["Lu", 0.4063, 0.682, 0.151], ["O", 0.3091, 0.1265, 0.8106], ["O", 0.5745, 0.0597, 0.9504], ["Al", 0.4331, 0.8074, 0.9301], ["O", 0.5838, 0.1457, 0.4467], ["O", 0.4102, 0.6478, 0.9528], ["O", 0.4604, 0.104, 0.1714], ["O", 0.9917, 0.7174, 0.0637], ["O", 0.8926, 0.9002, 0.2835], ["O", 0.0633, 0.2655, 0.9102], ["Al", 0.7621, 0.246, 0.8276], ["O", 0.6023, 0.6277, 0.1328], ["Al", 0.1342, 0.6468, 0.7176], ["Al", 0.0888, 0.0191, 0.1016], ["Al", 0.389, 0.0897, 0.3056], ["O", 0.7342, 0.7359, 0.5695], ["O", 0.4422, 0.3065, 0.0069], ["Lu", 0.2572, 0.253, 0.9607], ["O", 0.1282, 0.6654, 0.881], ["O", 0.218, 0.3094, 0.1551], ["Al", 0.6577, 0.7305, 0.0216], ["O", 0.2368, 0.4429, 0.9083], ["Al", 0.2518, 0.9722, 0.8764], ["Al", 0.7426, 0.4996, 0.8578], ["O", 0.1011, 0.2413, 0.3918], ["O", 0.0228, 0.3281, 0.5895], ["O", 0.8391, 0.2115, 0.9643], ["O", 0.5964, 0.4563, 0.3182], ["Al", 0.0843, 0.9393, 0.6468], ["O", 0.8352, 0.1672, 0.4989], ["Al", 0.4561, 0.2343, 0.5142], ["O", 0.9627, 0.7152, 0.4555], ["Al", 0.8121, 0.0574, 0.6082], ["O", 0.9344, 0.9529, 0.5656], ["Al", 0.8892, 0.6003, 0.0565], ["Al", 0.6918, 0.5651, 0.2451], ["O", 0.1038, 0.9609, 0.801], ["O", 0.3918, 0.2417, 0.3591], ["O", 0.8453, 0.1257, 0.7483], ["O", 0.1837, 0.0695, 0.9938], ["Al", 0.9494, 0.4302, 0.2574], ["Al", 0.9327, 0.8494, 0.1283], ["O", 0.2923, 0.6073, 0.7276], ["O", 0.4967, 0.6839, 0.3613], ["O", 0.2333, 0.06, 0.2628], ["O", 0.5106, 0.8463, 0.0752], ["O", 0.0213, 0.1239, 0.193], ["Al", 0.9617, 0.2547, 0.4651], ["Lu", 0.6958, 0.297, 0.4154], ["O", 0.5591, 0.357, 0.5546], ["O", 0.8397, 0.3836, 0.7858], ["O", 0.6078, 0.2319, 0.7876], ["O", 0.3787, 0.493, 0.2278], ["O", 0.6629, 0.5521, 0.7387], ["O", 0.844, 0.5386, 0.1928], ["O", 0.3493, 0.4913, 0.4631], ["Lu", 0.1874, 0.3871, 0.4908], ["O", 0.4613, 0.4335, 0.7954], ["O", 0.3182, 0.8061, 0.2731], ["Al", 0.6313, 0.7538, 0.4439], ["Al", 0.9331, 0.4311, 0.6655], ["Al", 0.2905, 0.1343, 0.6527], ["O", 0.9389, 0.3264, 0.1428], ["O", 0.3926, 0.9073, 0.8157], ["O", 0.0997, 0.4751, 0.2926], ["O", 0.8813, 0.3524, 0.3703], ["O", 0.6795, 0.259, 0.2268], ["O", 0.2155, 0.6121, 0.1106], ["Al", 0.4591, 0.5256, 0.363], ["Al", 0.9534, 0.8725, 0.4258], ["Al", 0.8324, 0.6361, 0.4968], ["Al", 0.735, 0.8942, 0.2471], ["O", 0.7353, 0.6521, 0.3686], ["O", 0.1128, 0.8684, 0.4099], ["O", 0.0359, 0.5204, 0.7462], ["Lu", 0.8221, 0.1624, 0.1495], ["O", 0.4399, 0.0926, 0.6042], ["O", 0.6652, 0.9976, 0.6292], ["O", 0.9722, 0.4856, 0.982], ["O", 0.6605, 0.8936, 0.3787], ["O", 0.6944, 0.0156, 0.1645], ["O", 0.9456, 0.9771, 0.0309], ["O", 0.4885, 0.6033, 0.6065], ["Al", 0.554, 0.0072, 0.0879], ["Al", 0.2198, 0.474, 0.1912], ["Al", 0.1468, 0.2018, 0.2521], ["Al", 0.095, 0.5098, 0.8896], ["O", 0.311, 0.2768, 0.5876], ["O", 0.7728, 0.7968, 0.1216], ["O", 0.7715, 0.6232, 0.955], ["O", 0.5952, 0.7794, 0.8816], ["O", 0.6772, 0.3891, 0.9418], ["O", 0.8445, 0.501, 0.5624], ["O", 0.4219, 0.9719, 0.3986], ["Al", 0.554, 0.9971, 0.5023], ["Al", 0.9488, 0.3292, 0.9931], ["O", 0.102, 0.782, 0.6431], ["O", 0.2672, 0.8405, 0.9833], ["Al", 0.5394, 0.3319, 0.8918], ["Lu", 0.5306, 0.0489, 0.7758], ["Al", 0.1269, 0.7243, 0.4948], ["Al", 0.5471, 0.4686, 0.6643], ["Lu", 0.5996, 0.7355, 0.6964], ["Lu", 0.9847, 0.0886, 0.8778], ["O", 0.1747, 0.0501, 0.5955], ["O", 0.5171, 0.8323, 0.5367]]}, "run_times": ["r²SCAN and HSE06 on the channel's crystal in our DFT code (8 atoms): 8 s on 16 vCPUs (Intel Xeon).", "melt and quench of the insulator on the channel with PET-MAD, 10 runs (290 atoms): 1,516 to 2,910 s each on 16 vCPUs (AMD EPYC).", "r²SCAN relaxation of the stack in our DFT code, 10 runs (386 atoms): 184 to 541 s each on 16 vCPUs (Intel Xeon).", "melt, quench and vibrations of the glass with PET-MAD, on its energy's gradient, 6 runs (115 atoms): 3,887 to 4,027 s each on 4 vCPUs (AMD EPYC).", "r²SCAN relaxation of the glass in our DFT code, 6 runs (115 atoms): 118 to 233 s each on 16 vCPUs (AMD EPYC, Intel Xeon).", "levels of the glass in our DFT code, once with HSE06 and twice with dielectric-dependent PBE0, 6 runs (115 atoms): 235 to 729 s each on 16 vCPUs (AMD EPYC, Intel Xeon)."]}